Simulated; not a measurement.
{"formula": "Ti2TaIr3", "space_group": "Pmma", "property": "Mössbauer parameters", "of": {"nucleus": "193Ir"}, "method": {"name": "r²SCAN", "program": "dft", "known_error": "These runs use's own PAW data, which differ from the ground state's."}, "notes": ["Spin–orbit coupling is left out, which can move the gradients at and beside Ta and Ir. In our tests it moved some heavy elements' by next to nothing, and Bi's in Bi₂Se₃ by over half."], "values": {"sites": {"Ir1": {"isomer_shift_mm_per_s": 1.33, "quadrupole_splitting_mm_per_s": -0.94, "Vzz_1e21_V_per_m2": -5.93, "asymmetry": 0.4, "Vzz_axis": "along c"}, "Ir2": {"isomer_shift_mm_per_s": 1.16, "quadrupole_splitting_mm_per_s": 1.78, "Vzz_1e21_V_per_m2": 11.2, "asymmetry": 0.45, "Vzz_axis": "at 57° to its shortest bond (to Ti)"}}, "mean_isomer_shift_mm_per_s": 1.22}, "structure": {"cell": {"a": 13.539, "b": 2.882, "c": 4.697}, "sites": [["Ti", "4i", 0.087, 0, 0.2382], ["Ta", "2e", 0.25, 0, 0.6428], ["Ir", "2f", 0.25, 0.5, 0.1311], ["Ir", "4j", 0.0759, 0.5, 0.7511]], "relaxed_in": "r²SCAN", "starting_structure": "a calculated one, made by putting other elements into a structure from the Materials Project or the Crystallography Open Database and relaxing it with the learned potential PET-OMat"}, "ground_state": {"method": "r²SCAN", "program": "dft", "energy_above_hull_meV_per_atom": 56, "magnetic_order": "none"}, "notes_on_the_results": {"notes": ["The parameters are for atoms at rest. Velocities are for the γ ray of 73 keV. The splitting has the sign of eQVzz, for the ground level's tabulated quadrupole moment Q of +751 mb (Stone, IAEA, INDC(NDS)-0833, 2021). A site's number counts its element's sites in the structure's order.", "By Löwdin's projections in the DFT code, Ir1's d orbitals hold 7.95 electrons, and dxy + dx²−y² − (dxz + dyz)/2 − dz² is −0.05, with z along the axis of Vzz; Ir2's d orbitals hold 7.98 electrons, and dxy + dx²−y² − (dxz + dyz)/2 − dz² is +0.02, with z along the axis of Vzz. These counts move charge from anions to cations, so they compare only between sites with like neighbours, and to about 0.03 electron. A positive imbalance makes Vzz more positive, but uneven p orbitals, which aren't counted, often outweigh it.", "The isomer shift is against Ir metal, from the density at the nucleus by a straight line that is fitted to the measured shifts of 7 sites. So few sites make the known error itself unsure, and five of them are complex ions, which we calculated in salts of our own choice."]}, "run_times": {"this_property": ["r²SCAN single point with electric field gradients (12 atoms, 1,020 k-points): 1.8 min on 4 vCPUs (Intel Xeon).", "r²SCAN single point with electric field gradients on a coarser k-mesh as a check (12 atoms, 486 k-points): 49 s on 4 vCPUs (Intel Xeon).", "r²SCAN single point (12 atoms, 486 k-points): 51 s on 4 vCPUs (AMD EPYC).", "Together these used 14 vCPU-minutes."]}}